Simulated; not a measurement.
{"formula": "Mg3RuO6", "space_group": "R-3", "property": "phonon spectrum", "method": {"name": "harmonic phonons by finite displacements in r²SCAN", "program": "The DFT code for the forces and phonopy 4.13 for the interpolation, with our own scripts for the force constants and sums", "known_error": "In our tests on crystals that r²SCAN makes magnetic metals, the highest optical frequency at Γ, without any longitudinal shift, was typically 4% from the measured one and at worst 19% (12 crystals), but it gave a stable ferromagnet (hcp Co) a large imaginary mode in two programs."}, "notes": ["The force constants are from frozen waves at 4 distinct wavevectors, on a superlattice that is at least 11 Å across.", "The electrons are smeared by 0.15 eV, which weakens any anomaly that comes from the Fermi surface.", "The sums over the modes are given whether or not the crystal survives to each temperature, and leave out anharmonicity, thermal expansion, the electrons' part and the spins' part.", "The k-points can move a metal's low modes far: in our tests a denser mesh raised one by half in one metal, and made a large imaginary one real in another.", "The spectrum is that of this magnetic state, and weak moments that the real metal lacks could hide an instability.", "An instability that the Fermi surface causes between the calculated wavevectors could be missed, as could a weak one to a uniform strain.", "The Debye temperature is that of a Debye spectrum with the same mean frequency, and can lie far from the usual one, which rests on the sound waves.", "The dispersion's lines are in the reciprocal axes of the conventional cell, and run from Γ up to the wave that doubles the primitive cell. A point with * is interpolated, which is least sure for the lowest branches, and can make a real mode imaginary.", "Wavevectors q are in the reciprocal axes of the conventional cell.", "The remaining notes are on the crystal's structure and ground state.", "Without a U, r²SCAN can turn an insulating oxide or halide with moments into a metal.", "r²SCAN can give a metal moments that are too large, or that the real one lacks, and can choose the wrong order."], "caution": "Some of these results are doubtful; see the notes after them.", "structure": {"cell": {"a": 8.556, "c": 10.108}, "sites": [["Mg", "18f", 0.0415, 0.2671, 0.2052], ["Ru", "3a", 0, 0, 0], ["Ru", "3b", 0, 0, 0.5], ["O", "18f", 0.0218, 0.1869, 0.8846], ["O", "18f", 0.0226, 0.1973, 0.3977]], "relaxed_in": "r²SCAN", "starting_structure": "a calculated one from the Alexandria database"}, "values": {"has_imaginary_modes": false, "highest_frequency_cm-1": 763, "optical_frequencies_at_gamma_cm-1": [131, 131, 146, 188, 188, 190, 190, 236, 239, 239, 243, 243, 243, 256, 260, 264, 264, 269, 287, 287, 297, 301, 301, 331, 331, 345, 345, 347, 347, 348, 357, 357, 388, 410, 416, 418, 418, 427, 427, 463, 463, 465, 486, 486, 488, 569, 598, 598, 615, 615, 640, 640, 650, 652, 674, 674, 763], "frequencies_at_zone_boundary_cm-1": {"q = (1/2, 0, 1/2)": [91, 95, 100, 100, 150, 166, 177, 192, 201, 206, 210, 217, 220, 229, 230, 239, 242, 257, 263, 270, 277, 280, 291, 295, 300, 310, 318, 331, 332, 337, 338, 350, 352, 363, 371, 394, 395, 404, 419, 428, 432, 440, 455, 457, 477, 480, 484, 492, 567, 572, 603, 611, 614, 626, 649, 649, 663, 668, 741, 745], "q = (0, 1/2, 1)": [98, 106, 116, 123, 150, 166, 167, 170, 180, 199, 205, 226, 227, 235, 240, 241, 256, 257, 260, 264, 265, 276, 286, 293, 296, 316, 322, 323, 330, 338, 338, 347, 359, 366, 367, 395, 399, 400, 410, 411, 427, 443, 445, 457, 467, 484, 487, 498, 562, 578, 581, 599, 609, 629, 650, 666, 690, 702, 731, 740], "q = (0, 0, 3/2)": [118, 122, 122, 135, 135, 143, 164, 164, 164, 177, 177, 208, 219, 241, 248, 248, 255, 255, 274, 274, 275, 296, 296, 305, 312, 312, 325, 326, 326, 354, 354, 356, 357, 357, 381, 381, 388, 397, 399, 408, 408, 419, 421, 479, 479, 484, 486, 486, 560, 560, 588, 588, 633, 654, 672, 697, 697, 706, 706, 721]}, "dispersion_cm-1": {"(ζ, 0, 0)": {"ζ = 0": [0, 0, 0, 131, 131, 146, 188, 188, 190, 190, 236, 239, 239, 243, 243, 243, 256, 260, 264, 264, 269, 287, 287, 297, 301, 301, 331, 331, 345, 345, 347, 347, 348, 357, 357, 388, 410, 416, 418, 418, 427, 427, 463, 463, 465, 486, 486, 488, 569, 598, 598, 615, 615, 640, 640, 650, 652, 674, 674, 763], "ζ = 3/4*": [97, 102, 109, 124, 155, 158, 173, 178, 189, 192, 200, 210, 226, 229, 236, 243, 248, 255, 263, 267, 268, 283, 293, 298, 306, 312, 322, 330, 332, 335, 345, 356, 360, 364, 369, 388, 396, 403, 409, 413, 419, 434, 440, 466, 475, 478, 485, 494, 562, 572, 591, 595, 609, 641, 662, 670, 679, 687, 731, 739], "ζ = 3/2": [98, 106, 116, 123, 150, 166, 167, 170, 180, 199, 205, 226, 227, 235, 240, 241, 256, 257, 260, 264, 265, 276, 286, 293, 296, 316, 322, 323, 330, 338, 338, 347, 359, 366, 367, 395, 399, 400, 410, 411, 427, 443, 445, 457, 467, 484, 487, 498, 562, 578, 581, 599, 609, 629, 650, 666, 690, 702, 731, 740]}, "(ζ, ζ, 0)": {"ζ = 0": [0, 0, 0, 131, 131, 146, 188, 188, 190, 190, 236, 239, 239, 243, 243, 243, 256, 260, 264, 264, 269, 287, 287, 297, 301, 301, 331, 331, 345, 345, 347, 347, 348, 357, 357, 388, 410, 416, 418, 418, 427, 427, 463, 463, 465, 486, 486, 488, 569, 598, 598, 615, 615, 640, 640, 650, 652, 674, 674, 763], "ζ = 1/3*": [85, 96, 108, 120, 155, 161, 173, 176, 186, 199, 213, 216, 222, 230, 239, 248, 249, 256, 263, 265, 268, 284, 286, 296, 301, 312, 319, 324, 327, 332, 343, 352, 358, 367, 379, 389, 395, 407, 410, 415, 427, 439, 455, 460, 469, 480, 487, 495, 563, 582, 589, 596, 614, 629, 646, 665, 674, 692, 721, 750], "ζ = 1/2": [98, 106, 116, 123, 150, 166, 167, 170, 180, 199, 205, 226, 227, 235, 240, 241, 256, 257, 260, 264, 265, 276, 286, 293, 296, 316, 322, 323, 330, 338, 338, 347, 359, 366, 367, 395, 399, 400, 410, 411, 427, 443, 445, 457, 467, 484, 487, 498, 562, 578, 581, 599, 609, 629, 650, 666, 690, 702, 731, 740]}, "(0, 0, ζ)": {"ζ = 0": [0, 0, 0, 131, 131, 146, 188, 188, 190, 190, 236, 239, 239, 243, 243, 243, 256, 260, 264, 264, 269, 287, 287, 297, 301, 301, 331, 331, 345, 345, 347, 347, 348, 357, 357, 388, 410, 416, 418, 418, 427, 427, 463, 463, 465, 486, 486, 488, 569, 598, 598, 615, 615, 640, 640, 650, 652, 674, 674, 763], "ζ = 3/4*": [84, 84, 108, 142, 143, 143, 187, 187, 197, 207, 207, 211, 221, 221, 234, 244, 244, 246, 268, 268, 268, 283, 283, 294, 310, 310, 322, 337, 337, 338, 350, 350, 356, 366, 366, 386, 398, 411, 411, 416, 416, 440, 453, 467, 467, 472, 490, 490, 572, 572, 586, 603, 603, 653, 654, 654, 666, 706, 706, 751], "ζ = 3/2": [118, 122, 122, 135, 135, 143, 164, 164, 164, 177, 177, 208, 219, 241, 248, 248, 255, 255, 274, 274, 275, 296, 296, 305, 312, 312, 325, 326, 326, 354, 354, 356, 357, 357, 381, 381, 388, 397, 399, 408, 408, 419, 421, 479, 479, 484, 486, 486, 560, 560, 588, 588, 633, 654, 672, 697, 697, 706, 706, 721]}}, "density_of_states": {"bin_width_cm-1": 40, "percent_of_modes": [0, 1, 4, 4, 7, 8, 11, 9, 10, 7, 8, 6, 4, 0, 6, 4, 5, 3, 3, 0]}, "mean_frequency_cm-1": 369, "mean_frequency_by_element_cm-1": {"Mg": 293, "Ru": 264, "O": 425}, "debye_temperature_of_the_mean_frequency_K": 708, "widest_gap_cm-1": 62, "branch_groups": [{"branches": 48, "range_cm-1": [0, 498], "kinetic_energy_percent": {"O": 52, "Mg": 37, "Ru": 11}}, {"branches": 12, "range_cm-1": [560, 763], "kinetic_energy_percent": {"O": 92}}], "zero_point_energy_meV_per_atom": 68.7, "vibrational_free_energy_meV_per_atom": {"50 K": 69, "100 K": 68, "200 K": 61, "298 K": 47, "600 K": -32, "1000 K": -192}, "vibrational_entropy_J_per_K_mol_atoms": {"50 K": 0.6, "100 K": 3.1, "200 K": 10.3, "298 K": 17.1, "600 K": 32.0, "1000 K": 44.1}, "isochoric_heat_capacity_J_per_K_mol_atoms": {"50 K": 1.6, "100 K": 6.4, "200 K": 14.7, "298 K": 18.9, "600 K": 23.1, "1000 K": 24.3}, "isochoric_specific_heat_at_298_K_J_per_g_K": 0.701, "mean_on_site_force_constant_N_per_m": {"Mg": 137, "Ru": 613, "O": 199}, "rms_displacement_along_one_axis_at_298_K_Å": {"Mg": 0.081, "Ru": 0.062, "O": 0.082}, "rms_displacement_along_one_axis_at_0_K_Å": {"Mg": 0.053, "Ru": 0.031, "O": 0.056}, "rms_displacement_by_axis_at_298_K_Å": {"Mg": {"c": 0.082, "perpendicular to c": 0.08}, "Ru": {"c": 0.064, "perpendicular to c": 0.061}, "O": {"c": 0.083, "perpendicular to c": 0.081}}}, "ground_state": {"method": "r²SCAN", "program": "dft", "energy_above_hull_meV_per_atom": 59, "magnetic_order": "ferromagnetic"}, "notes_on_the_results": {"notes": ["The zone's boundary is listed only where a wave doubles the cell. The softest mode there has 49% of its kinetic energy on Ru, 28% on Mg and 24% on O. Ru moves furthest.", "It's calculated as a metal, without LO–TO splitting, so if the real crystal has a gap, the top of each band of modes may be too low.", "The forces are those of its calculated ferromagnetic order at 0 K.", "The remaining notes are on the crystal's structure and ground state.", "The Ru ions lie on a symmetry axis and, by a rough count from the net moment, may have their d level partly filled. Uniform strains that split it led to no clearly lower state, but no run started from a Jahn–Teller distortion that alternates from ion to ion. So r²SCAN could have missed a gap that needs such a distortion, or an order of the orbitals or charges.", "The ground state leaves out spin–orbit coupling, which is strong on Ru, and can change or remove the moments, and with them the order and any gap."]}, "run_times": {"this_property": ["r²SCAN single point, 96 runs (spin-polarised): from 18 s (20 atoms, 256 k-points) to 3.2 min (40 atoms, 128 k-points) on 16 vCPUs (AMD EPYC), summing to 2.9 h.", "phonopy, phonon spectrum and thermal properties from given force constants (20 atoms): 3 s on 4 vCPUs (AMD EPYC).", "phonopy, phonon density of states from given force constants (20 atoms): 2 s on 4 vCPUs (AMD EPYC).", "phonopy, phonon dispersion from given force constants (20 atoms): 2 s on 4 vCPUs (AMD EPYC).", "Together these used 46 vCPU-hours."]}}